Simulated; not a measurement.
{"property": "adsorption energy", "adsorbate": "Br", "adsorbate_name": "bromine atom", "adsorbate_formula": "Br", "surface": "bare Rh(111)", "series": ["Adsorption of single atoms on bare Rh(111), changing the element", "Adsorption of Br on the close-packed faces of bare metals, changing the metal"], "definition": "The energy of the slab with one adsorbate, less those of the relaxed clean slab and the free adsorbate, so that a negative one means binding. It has no zero-point, thermal or spin–orbit term.", "method": "Plane-wave PAW DFT, with a dipole correction and Gaussian smearing of 0.2 eV, extrapolated to none. r²SCAN+rVV10 relaxed the slabs at a cutoff of 570 eV with a shifted 2×2 mesh, and their energies are single points with a Γ-centred 3×3 mesh. rev-vdW-DF2, vdW-DF2 and RPBE each relaxed the lowest structure and its references again, with no search of its own (so a looser form may be lower in it) and with the slab scaled to its own lattice, at 510 eV (570 for vdW-DF2). The free adsorbate is in a box, at Γ with 0.01 eV of smearing. The DFT code's cutoffs are the middle of a smooth edge, and its single points have its search for lower electronic states. The slab's runs have no spin, though r²SCAN+rVV10 would lower the clean one's free energy at this smearing by 0.10 eV by making it magnetic, which is probably an artefact.", "slab": "The slab was cut from the bulk crystal, with 4 atomic layers. The lowest 2 are held at the bulk's places. Its cell has 64 Rh, and one adsorbate on one side, which is 1.01 per nm².", "search": "The learned potential PET-MAD with D3 and another learned potential proposed poses from 128 starts and 8 further moves. DFT took a few steps in 4 trials, and went on to relax 3. The search didn't look for reactions with the surface or for sites beneath it, which may lie lower. Starts were put in contact, so a barrier may lie between the gas and a structure here.", "known_errors": "Against 21 measured energies of atoms, CH₃, CO and NO on late transition metals, most at a higher coverage than ours, r²SCAN+rVV10 failed our check. It missed them by 0.55 eV on average (23% of their mean), always binding too strongly, and changes between like cases by 0.14 eV (38%). The other methods' errors in the energies were 20% in rev-vdW-DF2, 8% in vdW-DF2 and 8% in RPBE. For CO and NO alone r²SCAN+rVV10's error was 51%, and it put CO on another site on 4 of 5 metals where it is measured on top. None of those adsorbates had Br. Against the RPA on its own structures, on Cu, Ru, Mo and TiN, r²SCAN+rVV10 bound molecules more strongly by 0.42 eV on average (44%, in 38 cases), and atoms and radicals by 0.45 eV (12%, in 17). rev-vdW-DF2 did so by 21% and 13%. In 70 random cases, two searches that were at least as thorough as this one differed by over 0.05 eV in five (by up to 1.2 eV, or about 50%), and in a sixth only one of them found a minimum with the molecule whole. So a lower structure is missed in a few per cent or more. In 25 cases, 1.3 to 2 times the area moved the energy by 0.02 eV on average (1%), and 0.19 at most. On ten metallic faces two more held layers moved CO's and O's energies by 0.06 eV on average (2%), and by 0.13 at most.", "adsorption_energy_eV": {"r²SCAN+rVV10": -3.62, "rev-vdW-DF2": -3.43, "vdW-DF2": -2.82, "RPBE": -2.82}, "the_same_from_half_of_Br2_eV": {"r²SCAN+rVV10": -2.45, "rev-vdW-DF2": -2.19, "vdW-DF2": -1.77, "RPBE": -1.7}, "in_r²SCAN+rVV10": {"geometry": {"about": "A bond here is a distance within 0.4 Å of the sum of two covalent radii, or 0.3 Å with H.", "binding": "It is bonded to 3 Rh of the surface, in a hollow with no atom of the next layer beneath it.", "bonds_to_the_surface": {"adsorbate Br to surface Rh": {"ang": [2.53, 2.54, 2.54], "bond_index_ICOBI": [0.29, 0.28, 0.28]}}, "height_of_its_lowest_Br_over_the_outermost_Rh_ang": 2.0, "largest_move_in_the_slab_but_for_H_ang": {"Rh": 0.07}, "shortest_distance_to_its_periodic_images_ang": 10.71}, "parts_of_the_energy_eV": {"straining_the_slab": 0.09, "joining_the_two_in_those_shapes": -3.71}, "rVV10's_term_within_the_whole_eV": -0.25, "bader_charges_e": {"net_on_the_adsorbate's_atoms": -0.28, "at_its_closest_bonds_before_and_after": {"surface Rh": [-0.06, 0.03]}}, "work_function_clean_and_covered_eV": [5.23, 5.1], "d_band_centre_of_the_clean_site_from_the_fermi_level_eV": {"Rh": -1.91}, "moments_muB": {"free_adsorbate": 1.0, "clean_slab": 0.0, "slab_with_the_adsorbate": 0.0, "of_which_on_the_adsorbate_by_hirshfeld": 0.0}, "vibrations": {"about": "Harmonic and unscaled. The slab is fixed but for atoms bonded to the adsorbate (unless 6.5 or more times as heavy as their partner), so some modes are partly the slab's. The zero-point change is with all of it fixed. The adsorbed list has only modes with over 12% of their kinetic energy on the adsorbate. Modes against the surface are rough, and those under 100 cm⁻¹ aren't listed.", "adsorbed_per_cm": [222], "change_of_zero_point_energy_on_adsorption_eV": 0.02}, "other_relaxed_structures": [{"binding": "It is bonded to 3 Rh of the surface, in a hollow with an atom of the next layer beneath it.", "closest_bonds": ["adsorbate Br to surface Rh, 2.53 Å", "adsorbate Br to surface Rh, 2.55 Å"], "energy_from_the_same_zero_eV": -3.56}], "structure": {"about": "In Å, from the slab's nearest atom, with z along the outward normal.", "cell_ang": [[10.714, 0.0, 0.0], [-5.357, 9.279, 0.0], [0.0, 0.0, 23.0]], "adsorbate": ["Br 1.38 -0.79 1.97"], "nearest_atoms_of_the_slab": ["Rh 0.00 0.00 0.00", "Rh 2.77 0.00 0.00", "Rh 1.39 -2.40 -0.01", "Rh 1.39 2.33 -0.04", "Rh -1.32 -2.36 -0.04", "Rh 4.10 -2.36 -0.04", "Rh 0.06 -1.57 -2.19", "Rh 1.39 0.74 -2.19", "Rh 2.72 -1.57 -2.19", "Rh -2.65 -0.02 -0.04"]}}, "as_the_other_functionals_relaxed_it": {"rev-vdW-DF2": {"lattice_longer_by_percent": 0.6, "bond_from_its_Br_to_Rh_ang": 2.54}, "vdW-DF2": {"lattice_longer_by_percent": 4.3, "bond_from_its_Br_to_Rh_ang": 2.67}, "RPBE": {"lattice_longer_by_percent": 1.7, "bond_from_its_Br_to_Rh_ang": 2.58}}, "orbital_levels_from_the_vacuum_eV": {"about": "An empty level within 1.2 eV of the vacuum is left out.", "r²SCAN+rVV10": {"free_adsorbate": {"highest_filled": -7.73, "lowest_empty": -6.78}}}, "runs_below": "They are those on the slab with its adsorbate, and any that ran out of memory. The references' had like inputs, and are left out with their warnings. The first steps were stopped after six on purpose, which the DFT code can call a failure.", "run_times": ["relaxations with a learned potential, and not DFT (65 atoms): 6 s on one shared H100.", "search for poses with the learned potential PET-MAD-S 1.6.0 and D3 (65 atoms): 257 s on 16 vCPUs (Intel Xeon).", "r²SCAN+rVV10 first steps from several poses in the DFT code (65 atoms): 553 s on 8 vCPUs (AMD EPYC).", "r²SCAN+rVV10 relaxation (65 atoms): 148 s on 8 vCPUs (AMD EPYC).", "r²SCAN+rVV10 forces at displaced structures, for vibrations, in the DFT code (65 atoms): 1,370 s on 8 vCPUs (AMD EPYC).", "r²SCAN+rVV10 single point, 2 runs (65 atoms): 551 to 573 s each on 8 vCPUs (AMD EPYC, Intel Xeon).", "rev-vdW-DF2 relaxation (65 atoms): 72 s on 8 vCPUs (AMD EPYC).", "rev-vdW-DF2 single point (65 atoms): 76 s on 8 vCPUs (AMD EPYC).", "vdW-DF2 relaxation (65 atoms): 132 s on 8 vCPUs (Intel Xeon).", "vdW-DF2 single point (65 atoms): 106 s on 8 vCPUs (Intel Xeon).", "RPBE relaxation (65 atoms): 53 s on 8 vCPUs (AMD EPYC).", "RPBE single point (65 atoms): 83 s on 8 vCPUs (AMD EPYC)."]}